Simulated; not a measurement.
{"formula": "CsBa2Cr2F11", "space_group": "I4/mmm", "property": "Bader charges", "method": {"name": "r²SCAN+U (U = 1 eV on Cr), with Bader's analysis of the density", "program": "our DFT code", "known_error": "In our tests on over 100 crystals, our DFT code's and VASP's mean charges of an element differed by 0.01 e in the median, and by about 0.3 e at most, in perchlorates, where our DFT code's match a calculation with all the electrons."}, "notes": ["A Bader charge is not an oxidation state: in a salt it's usually smaller, and in an alloy it also counts how the atoms share the space.", "Our own script averages the atoms' charges, and gives any maximum of the density on a bond between two like atoms of a non-metal or metalloid to those atoms.", "The remaining notes are on the crystal's structure and ground state.", "In our tests on five chlorides and bromides, the gap in r²SCAN with a U was up to 1.5 eV too narrow. We have tested no fluoride, whose gap may be several eV too narrow.", "r²SCAN+U can choose the wrong magnetic order, or give one to a crystal that really has none."], "values": {"mean_charges_e": {"Cs": 0.95, "Ba": 1.75, "Cr": 2.04, "F": -0.77}, "mean_basin_volumes_Å3": {"Cs": 36.6, "Ba": 22.9, "Cr": 7.4, "F": 14.9}}, "structure": {"cell": {"a": 6.022, "c": 15.205}, "sites": [["Cs", "2a", 0, 0, 0], ["Ba", "4d", 0, 0.5, 0.25], ["Cr", "4e", 0, 0, 0.3736], ["F", "2b", 0, 0, 0.5], ["F", "4e", 0, 0, 0.2486], ["F", "16m", 0.2238, 0.2238, 0.3654]], "relaxed_in": "r²SCAN+U (U = 1 eV on Cr)", "starting_structure": "a measured one from the Crystallography Open Database"}, "ground_state": {"method": "r²SCAN+U", "program": "our DFT code", "energy_above_hull_meV_per_atom": 0, "magnetic_order": "antiferromagnetic"}, "notes_on_the_results": {"notes": ["The basins leave out 5% of the cell, where the density is under 0.001 electrons per bohr³."]}, "run_times": {"this_property": ["Our DFT code, r²SCAN+U single point with Bader charges (16 atoms, 147 k-points, spin-polarised): 61 s on 4 vCPUs (AMD EPYC)."]}}